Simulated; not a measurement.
{"formula": "PbNbF7", "space_group": "P2_1/m", "property": "relaxed structure and formation energy", "method": {"name": "r²SCAN", "program": "dft", "known_error": "On oxides and halides in our tests, it missed measured formation enthalpies by 0.07 eV per atom and volumes by 1% on average. Its competing phases and elements may have used any of our builds. Put on one zero, their energies agreed within 0.13 meV per atom in nine of ten, but about one magnetic run in fifty ended in another state."}, "notes": ["The values with spin–orbit coupling rest on a further run, with no atom moved. All the others leave it out. In our tests on four compounds of Pb, formation energies lay 0.12 eV per atom below measured enthalpies on average without the coupling, and 0.03 below with it.", "The hull is built from a list of measured and predicted phases of these elements, in the same method. Most of those were relaxed by a learned potential and then loosely by DFT, which in a few left the potential's cell as it was.", "In our tests the cohesive energies of 22 transition metals missed by 0.4 eV per atom on average, and a compound carries its elements' errors in proportion.", "Without spin–orbit coupling, which lowers free atoms of Tl, Pb, Bi and Po, the cohesive energy is too high.", "A label such as F1 counts that element's sites, in the structure's order.", "The formation energy is relative to fcc Pb, bcc Nb and F₂ molecules.", "Our list of phases has no other structure of this formula, so none was compared.", "The gap of a halide in r²SCAN is typically 25 to 35% too narrow, by our tests.", "With spin–orbit coupling a gap in r²SCAN is usually too narrow, so it needn't be nearer the real one than the gap without."], "structure": {"cell": {"a": 4.896, "b": 7.315, "c": 6.802, "beta": 93.96}, "sites": [["Pb", "2e", 0.0117, 0.25, 0.3235], ["Nb", "2e", 0.4637, 0.25, 0.7855], ["F", "2e", 0.1615, 0.25, 0.948], ["F", "2e", 0.5926, 0.25, 0.5121], ["F", "2e", 0.6391, 0.25, 0.0543], ["F", "4f", 0.1943, 0.0774, 0.6396], ["F", "4f", 0.3293, 0.5301, 0.2101]], "relaxed_in": "r²SCAN", "before_relaxation": {"source": "a calculated one from the Open Quantum Materials Database", "space_group": "P2_1/m", "cell": {"a": 4.741, "b": 7.164, "c": 6.597, "beta": 93.94}, "sites": [["Pb", "2e", 0.0321, 0.25, 0.32], ["Nb", "2e", 0.4601, 0.25, 0.7925], ["F", "2e", 0.1267, 0.25, 0.9474], ["F", "2e", 0.591, 0.25, 0.5084], ["F", "2e", 0.6155, 0.25, 0.0781], ["F", "4f", 0.193, 0.0688, 0.6407], ["F", "4f", 0.3114, 0.5282, 0.1971]]}}, "values": {"formation_energy_eV_per_atom": -3.151, "energy_above_hull_meV_per_atom": 0, "cohesive_energy_eV_per_atom": 4.86, "band_gap_eV": 4.77, "gap_is_direct": false, "least_direct_gap_eV": 4.89, "density_g_per_cm3": 5.92, "volume_Å3_per_atom": 13.5, "magnetic_order": "none", "formation_energy_with_spin_orbit_eV_per_atom": -3.105, "band_gap_with_spin_orbit_eV": 4.66, "least_direct_gap_with_spin_orbit_eV": 4.84, "dimensions_of_bonding": 3, "is_polar": false, "nearest_neighbours_Å": {"Nb–F": 1.9, "Pb–F": 2.49}, "neighbours": {"Pb": "9 F at 2.49 to 2.72 Å [1 more F at 3.04 Å]", "Nb": "7 F at 1.90 to 2.03 Å", "F1, F2, F3 and F5": "1 Nb at 1.90 to 2.00 Å and 1 Pb at 2.49 to 2.72 Å (Nb–F–Pb 143 to 162°)", "F4": "1 Nb at 2.03 Å and 2 Pb at 2.60 and 2.62 Å"}, "shortest_distances_of_other_pairs_Å": {"Pb–Nb": 3.72}, "lowest_mixture_of_other_formulas": [{"formula": "NbF5", "space_group": "C2/m", "share_of_atoms": 0.667, "formation_energy_eV_per_atom": -3.339, "structure_is_from": "the Materials Project"}, {"formula": "PbF2", "space_group": "Fm-3m", "share_of_atoms": 0.333, "formation_energy_eV_per_atom": -2.557, "structure_is_from": "the Materials Project"}], "energy_above_that_mixture_meV_per_atom": -73}, "notes_on_the_results": {"notes": ["DFT reaches this structure both by itself and after a learned potential has taken the relaxation's first steps. No distortion of lower symmetry was looked for, except any that an order of spins or orbitals brings, so the crystal may be unstable against one.", "Through its 9 F, Pb shares edges with 2 Pb and 1 Nb, and corners with 7 Nb. Through its 7 F, Nb shares an edge with 1 Pb, and corners with 7 Pb.", "The relaxed crystal is itself among the listed phases, one built by analogy with a form of PbTaF₇.", "No moments survive from a start with parallel spins.", "The band gap is indirect, from the zone-boundary point k = (0, 0, 0.5) to the zone-boundary point k = (0.5, 0, −0.5). The least direct gap lies at the zone-boundary point k = (0, 0, 0.5). Here k is in the reciprocal axes of the conventional cell."]}, "run_times": {"relaxation_and_ground_state": ["The learned potential PET-MAD, first guess at the structure, which DFT may not use (18 atoms): 20 s on 4 vCPUs (AMD EPYC).", "r²SCAN single point, 3 runs (18 atoms): from 8 s (24 k-points) to 19 s (40 k-points, spin-polarised) on 4 vCPUs (Intel Xeon), summing to 42 s.", "r²SCAN relaxation, 3 runs (18 atoms): from 5 s (45 k-points, 7 steps) to 14 s (168 k-points, 2 steps) on 16 vCPUs, summing to 24 s.", "r²SCAN single point with band energies (18 atoms, 40 k-points, bands at 110 k-points): 14 s on 16 vCPUs (Intel Xeon).", "r²SCAN single point with band energies, 2 runs (18 atoms, 40 k-points): 12 s (bands at 15 k-points) and 16 s (bands at 38 k-points) on 4 vCPUs (Intel Xeon).", "r²SCAN+SOC single point with band energies, 2 runs (18 atoms, 24 k-points): 10 s (bands at 14 k-points) and 13 s (with a search for the band edges over many further k-points) on 16 vCPUs (Intel Xeon).", "Together these used 22 vCPU-minutes."]}}